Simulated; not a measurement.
{"formula": "CaZn2", "space_group": "Imma", "property": "Bader charges", "method": {"name": "r²SCAN, with Bader's analysis of the density", "program": "our DFT code", "known_error": "In our tests on over 100 crystals, our DFT code's and VASP's mean charges of an element differed by 0.01 e in the median, and by about 0.3 e at most, in perchlorates, where our DFT code's match a calculation with all the electrons."}, "notes": ["A Bader charge is not an oxidation state: in a salt it's usually smaller, and in an alloy it also counts how the atoms share the space.", "Our own script averages the atoms' charges, and gives any maximum of the density on a bond between two like atoms of a non-metal or metalloid to those atoms.", "Electrons between the atoms, as in an electride, count as an atom's unless the density has a maximum there."], "caution": "The crystal's structure or ground state is in some doubt; see the notes after the results.", "values": {"mean_charges_e": {"Ca": 1.35, "Zn": -0.68}, "mean_basin_volumes_Å3": {"Ca": 14.7, "Zn": 23.6}}, "structure": {"cell": {"a": 4.537, "b": 7.332, "c": 7.434}, "sites": [["Ca", "4e", 0, 0.25, 0.0521], ["Zn", "8h", 0, 0.0641, 0.6636]], "relaxed_in": "r²SCAN", "starting_structure": "a calculated one from the Materials Project"}, "ground_state": {"method": "r²SCAN", "program": "our DFT code", "energy_above_hull_meV_per_atom": 0, "magnetic_order": "none"}, "notes_on_the_results": {"notes": ["The remaining notes are on the crystal's structure and ground state.", "Only estimates put some other structures of this formula higher, so one may still be lower. They rest on stored DFT results in ABINIT's r²SCAN, shifted by a fit to the scale of our DFT code's r²SCAN. Only the shift depends on structures that a learned potential relaxed."]}, "run_times": {"this_property": ["Our DFT code, r²SCAN single point with Bader charges (6 atoms, 768 k-points): 8 s on 4 vCPUs (AMD EPYC)."]}}